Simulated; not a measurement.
{"formula": "Ta4Pt3S16", "space_group": "C2/m", "property": "band gap", "method": {"name": "HSE06, without phonons or spin–orbit coupling, but for the values that name the coupling", "program": "dft", "known_error": "In our tests HSE06 closed several narrow gaps, of up to 0.3 eV, and an optical one of 0.75 eV. A zero can also be false where the real crystal has a lower symmetry."}, "notes": ["The calculation keeps the crystal's symmetry, so it could miss a gap that needs orbitals or charges to order, or atoms to pair."], "caution": "The crystal's structure or ground state is in some doubt; see the notes after the results.", "values": {"band_gap_eV": 0.0, "band_gap_with_spin_orbit_eV": 0.0}, "structure": {"cell": {"a": 19.341, "b": 3.43, "c": 15.545, "beta": 120.3}, "sites": [["Pt", "2a", 0, 0, 0], ["Pt", "4i", 0.165, 0, 0.7024], ["Ta", "4i", 0.2851, 0, 0.4193], ["Ta", "4i", 0.4209, 0, 0.1511], ["S", "4i", 0.0161, 0, 0.265], ["S", "4i", 0.11, 0, 0.5231], ["S", "4i", 0.1163, 0, 0.9852], ["S", "4i", 0.1838, 0, 0.8664], ["S", "4i", 0.2307, 0, 0.2461], ["S", "4i", 0.3135, 0, 0.6008], ["S", "4i", 0.4284, 0, 0.32], ["S", "4i", 0.4577, 0, 0.8781]], "relaxed_in": "r²SCAN+rVV10", "starting_structure": "a guess, made by putting other elements into a known structure and scaling its cell"}, "ground_state": {"method": "r²SCAN+rVV10", "program": "dft", "energy_above_hull_meV_per_atom": 38, "band_gap_eV": 0.0, "band_gap_with_spin_orbit_eV": 0.0, "magnetic_order": "none"}, "notes_on_the_results": {"notes": ["The valence and conduction bands overlap, by at least 0.14 eV.", "When HSE06 is made self-consistent with spin–orbit coupling, any gap is still under 0.05 eV.", "The remaining notes are on the crystal's structure and ground state.", "The ground state's bands, in r²SCAN+rVV10, touch or overlap only slightly, and that functional can close a real gap."]}, "run_times": {"this_property": ["HSE06 single point with band energies (23 atoms, 45 k-points, bands at 8 k-points): 46 s on 32 vCPUs (AMD EPYC).", "HSE06 single point (23 atoms, 45 k-points): 23 s on 32 vCPUs (AMD EPYC).", "HSE06+SOC single point with band energies (23 atoms, 45 k-points, bands at 2 k-points): 18 min on 8 vCPUs (AMD EPYC).", "Together these used 3.0 vCPU-hours."]}}